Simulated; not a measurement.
{"formula": "Co3MnN4", "space_group": "I-42m", "property": "optical response and colour of a metal", "method": {"name": "r²SCAN", "program": "dft", "known_error": "In our tests on 21 metals, its reflectance near 633 nm missed the measured one by 4 percentage points in the median, but by 19 to 28 in copper, TiN and AuAl₂, and in an earlier test by 38 in VN."}, "notes": ["The spectrum is that of independent particles, without local fields or spin–orbit coupling. The free electrons' damping isn't calculated, but taken as 0.1 eV. The transitions between bands are smeared by 0.1 eV, and their lifetimes, which would smooth peaks and dips, are left out.", "A reflectance is a flat surface's at normal incidence, and the colour is that of its mirror reflection in daylight. They and ε are means over polarisations. The film is free-standing and has that mean ε, and the sunlight is AM1.5G. The sphere is far smaller than the wavelength, and a value for a range is a mean over photon energy.", "These are the figures of the magnetic order that is given, and can change much with that order. The plasma energy and colour can be far off if the moments are false.", "The lowest plasmon is taken as the first energy at which ε₁ rises through zero with an ε₂ under 2, or under 5 if that zero is sharp. The strongest peak of energy loss can lie far higher. Over 8 eV ε₁ often grazes zero, so the plasmon can be many eV wide, and another zero could have counted. Its energy hasn't been tested against measurement.", "The remaining notes are on the crystal's structure and ground state.", "r²SCAN can give a metal moments that are too large, or that the real one lacks, and can choose the wrong order.", "r²SCAN puts the magnetic metals Cr, Fe and Co too low in energy beside many of their compounds, so this crystal's energy above the hull may be too high."], "caution": "The crystal's structure or ground state is in some doubt; see the notes after the results.", "values": {"unscreened_plasma_energy_of_free_electrons_eV": 2.43, "least_unscreened_plasma_energy_over_polarisations_eV": 2.26, "polarisation_of_plasmon_and_onset": "none, as they are those of the mean ε", "lowest_plasmon_eV": 10.08, "interband_onset_eV": null, "reflectance_percent": {"450 nm": 56, "550 nm": 56, "633 nm": 57, "650 nm": 58}, "permittivity_at_633_nm": {"ε1": -2.1, "ε2": 22}, "interband_ε2": {"0.5 eV": 90, "0.75 eV": 68, "1 eV": 47, "1.25 eV": 33, "1.5 eV": 27, "2 eV": 22, "3 eV": 14, "5 eV": 5.3}, "plasmonic_quality_−ε1/ε2_at_633_nm": 0.1, "colour_CIELAB": {"L*": 80, "a*": 0, "b*": 1, "C*": 1}, "sunlight_absorbed_by_an_opaque_piece_percent": 39, "daylight_through_a_10_nm_film_percent": 22, "width_of_hyperbolic_range_eV": 0.0, "absorption_of_a_small_sphere_in_water_um2_per_um3": {"400 to 700 nm": 16, "700 to 1350 nm": 4.5}, "mean_interband_ε2_from_800_to_2500_nm": 50}, "structure": {"cell": {"a": 4.291, "c": 8.602}, "sites": [["Co", "2a", 0, 0, 0], ["Co", "4d", 0, 0.5, 0.25], ["Mn", "2b", 0, 0, 0.5], ["N", "8i", 0.2413, 0.2413, 0.3785]], "relaxed_in": "r²SCAN", "starting_structure": "a calculated one from the Alexandria database"}, "ground_state": {"method": "r²SCAN", "program": "dft", "energy_above_hull_meV_per_atom": 106, "magnetic_order": "ferrimagnetic"}, "notes_on_the_results": {"notes": ["The free electrons' plasma energy is 2.43 eV (2.5 across c and 2.3 along c). The mean ε₁ first rises through zero at 0.21 eV, but with an ε₂ of 91 that is too damped to count as a plasmon. The lowest zero that is sharp, or has little loss, is the plasmon at 10.08 eV.", "Up to 8 eV, the mean ε₂ of the transitions between bands has a local peak of 89 at 0.5 eV. It is already over 1 at 0.3 eV, the lowest energy that is looked at, so no onset is given. A clear window, in which it stays under 1 just above the plasmon, is looked for only where the plasmon lies under 5 eV.", "At 633 nm, by axis, ε is −4.0 + 21i across c and 1.6 + 24i along c. Depending on the polarisation, it reflects 58% across c and 56% along c, a contrast of 2 points.", "The absorption of a small sphere of it in water has no strong, clear peak between 0.5 and 5 eV, but rises to 77 μm² per μm³ by 5 eV. The sphere's plasmon needs ε₁ near −3.5 and a small ε₂.", "From 0.74 eV to 2.32 eV, ε₁ is negative for one polarisation and positive for another, and that is the widest of several such stretches. But to count as hyperbolic it has to be larger in size than ε₂ in both, and no such range is 0.05 eV wide. Within that stretch it comes nearest at 1.40 eV, where ε is −8.9 + 28i across c and 9.3 + 28i along c.", "The remaining notes are on the crystal's structure and ground state.", "Against the structure on which the magnetic orders were first compared, the lowest one's relaxation strains the crystal by up to 1.2%."]}, "run_times": {"this_property": ["r²SCAN single point with independent-particle optics (8 atoms, 1,024 k-points, 93 bands, k·p interpolation between the k-points, spin-polarised): 1.9 min on 4 vCPUs (AMD EPYC)."]}}